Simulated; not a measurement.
{"formula": "Bi25GaO39", "space_group": "P1", "property": "point defect", "of": {"defect": "Ga vacancy"}, "method": {"name": "r²SCAN supercell at one k-point, searched from several starting structures in PBEsol, corrected for its size, and set against HSE06's band edges", "program": "VASP 6.6.1, with our DFT code for the band edges and the permittivity, and pydefect 0.10.1 for the correction"}, "notes": ["Charges from +3 to −3 were calculated, in a supercell of 130 atoms whose images lie 10.2 Å apart. There, at one mean-value k-point, away from Γ, VASP relaxed 57 defect structures with PBEsol, and then, with r²SCAN, the best at each charge that the defect held. A relaxation stops, often at its first step in the second functional, once it is predicted to gain under 4 meV more in the first or 8 meV in the second, and that gain is counted. One that runs out of steps may have up to 50 meV left. The size correction (after Kumagai and Oba) uses a static permittivity of 38 to 48 by axis.", "The band edges are HSE06's, by our DFT code, 3.4 eV apart. Aligned by the mean electrostatic potential, HSE06's valence-band top lies 0.49 eV below r²SCAN's, and its conduction-band bottom 0.19 eV above r²SCAN's, whose gap is 2.74 eV with the supercell's settings. These values leave out spin–orbit coupling, which narrows the ground state's gap by 0.26 eV. Unless it is said below, a deep level stays put while those edges move, so its depth changes by that edge's shift.", "But for a few atoms, the crystal's cell is nearly 2 copies of a smaller one. The smaller cell's bands and phonon branches are folded into this one's zone, so a gap may be direct, or a state or mode lie at Γ, only by that folding.", "Each charge's spin was chosen at a k-point that splits degenerate levels, and in PBEsol unless another came close there, so a higher one may be the true one. Only the nearest neighbours are listed, so longer bonds may be left out.", "The remaining notes are on the crystal's structure and ground state.", "With spin–orbit coupling a gap in r²SCAN is usually too narrow, so it needn't be nearer the real one than the gap without."], "caution": "Some of these results are doubtful; see the notes after them.", "structure": {"cell": {"a": 8.879, "b": 8.917, "c": 14.404, "alpha": 90.49, "beta": 90.35, "gamma": 109.78}, "sites": [["Bi", "1a", 0, 0, 0], ["Bi", "1a", -0.0093, 0.3274, 0.5182], ["Bi", "1a", 0.0312, 0.6745, 0.6737], ["Bi", "1a", 0.094, 0.6238, 0.9245], ["Bi", "1a", 0.1637, 0.8296, 0.1884], ["Bi", "1a", 0.2048, 0.1954, 0.3286], ["Bi", "1a", 0.2458, 0.0747, 0.5759], ["Bi", "1a", 0.2575, 0.734, 0.435], ["Bi", "1a", 0.2844, 0.4213, 0.7579], ["Bi", "1a", 0.3459, 0.0473, 0.8391], ["Bi", "1a", 0.3502, 0.3806, 0.0089], ["Bi", "1a", 0.4443, 0.594, 0.237], ["Bi", "1a", 0.4908, 0.8289, 0.6709], ["Bi", "1a", 0.4948, 0.4823, 0.5016], ["Bi", "1a", 0.5032, 0.8379, 0.0175], ["Bi", "1a", 0.5411, 0.1866, 0.167], ["Bi", "1a", 0.593, 0.1214, 0.4161], ["Bi", "1a", 0.6543, 0.3284, 0.6891], ["Bi", "1a", 0.7102, 0.6765, 0.8521], ["Bi", "1a", 0.7547, 0.257, 0.9379], ["Bi", "1a", 0.7982, 0.9295, 0.247], ["Bi", "1a", 0.8206, 0.867, 0.5095], ["Bi", "1a", 0.8438, 0.5477, 0.3373], ["Bi", "1a", 0.9154, 0.0828, 0.7451], ["Bi", "1a", 0.9961, 0.3606, 0.1574], ["Ga", "1a", 0.7668, 0.6047, 0.0902], ["O", "1a", 0.0086, 0.1058, 0.2107], ["O", "1a", 0.0166, 0.6088, 0.4567], ["O", "1a", 0.09, 0.3192, 0.0326], ["O", "1a", 0.1558, 1.0021, 0.7067], ["O", "1a", 0.1846, 0.6669, 0.7815], ["O", "1a", 0.1971, 0.1494, 0.9042], ["O", "1a", 0.211, 0.6635, 0.2725], ["O", "1a", 0.2583, 0.7239, 0.5929], ["O", "1a", 0.2652, 0.8326, 0.9738], ["O", "1a", 0.274, 0.3154, 0.5927], ["O", "1a", 0.2945, 0.357, 0.2209], ["O", "1a", 0.3094, 0.035, 0.2794], ["O", "1a", 0.3195, 0.5284, 0.4202], ["O", "1a", 0.3334, 0.5278, 0.9015], ["O", "1a", 0.3853, 0.6059, 0.0924], ["O", "1a", 0.4484, 0.2858, 0.4044], ["O", "1a", 0.4572, 0.2952, 0.7886], ["O", "1a", 0.4773, 0.9274, 0.148], ["O", "1a", 0.4813, 0.0995, 0.604], ["O", "1a", 0.4893, 0.5909, 0.7082], ["O", "1a", 0.52, 0.1123, 0.9623], ["O", "1a", 0.5749, 0.8025, 0.537], ["O", "1a", 0.652, 0.5077, 0.1947], ["O", "1a", 0.6656, 0.5053, 0.9823], ["O", "1a", 0.6897, 0.6434, 0.404], ["O", "1a", 0.688, 0.1842, 0.2799], ["O", "1a", 0.7022, 0.1613, 0.7723], ["O", "1a", 0.7578, 0.3299, 0.4711], ["O", "1a", 0.7689, 0.2241, 0.0926], ["O", "1a", 0.7829, 0.819, 0.0941], ["O", "1a", 0.7695, 0.8501, 0.7222], ["O", "1a", 0.8127, 0.5292, 0.7844], ["O", "1a", 0.8247, 0.0418, 0.919], ["O", "1a", 0.8202, 0.0214, 0.4028], ["O", "1a", 0.8837, 0.0989, 0.5922], ["O", "1a", 0.9582, 0.7959, 0.2854], ["O", "1a", 0.9575, 0.7942, 0.9038], ["O", "1a", 0.9662, 0.4203, 0.6475], ["O", "1a", 0.972, 0.5912, 0.0987]], "relaxed_in": "r²SCAN", "starting_structure": "a calculated one from the Materials Project"}, "values": {"stable_charges": null, "transition_levels": null, "formation_energy_with_fermi_level_at_valence_band_top_eV": null, "formation_energy_with_fermi_level_in_mid_gap_eV": null}, "ground_state": {"method": "r²SCAN", "program": "our DFT code", "energy_above_hull_meV_per_atom": 3, "magnetic_order": "none"}, "notes_on_the_results": {"notes": ["The defect's levels aren't settled, since at a charge of +3 a run didn't finish or didn't settle.", "The study goes on without counting those runs of the defect, so none of the numbers below is settled. As the Fermi level rises through the gap, the defect's charge goes from +3 to +2, then +1, then 0, then −3. (+3/+2) lies 0.79 eV above the valence-band top and 2.63 eV below the conduction-band bottom. (+2/+1) lies 1.18 eV above the valence-band top and 2.24 eV below the conduction-band bottom. (+1/0) lies 1.20 eV above the valence-band top and 2.23 eV below the conduction-band bottom. (0/−3) lies 1.21 eV above the valence-band top and 2.21 eV below the conduction-band bottom. It takes more than one electron at once (negative U), and there the charge −1 lies 0.39 eV higher and −2 lies 0.42 eV higher.", "At a charge of −3, its 4 nearest O (at first 1.86 Å away) move about 0.6 Å outwards. At a charge of 0, with one unpaired electron and 92% of the atoms' spin on two O, one O atom nearby moves 1.1 Å, and then has 1 O at 1.34 Å, while 3 other O atoms move 0.6 to 0.7 Å. At a charge of +1, with two unpaired electrons and 91% of the atoms' spin on two O, one O atom nearby moves 1.2 Å towards the site, and then has 1 O at 1.25 Å, while one other O atom moves 0.8 Å towards the site. At a charge of +2, with one unpaired electron and 91% of the atoms' spin on three O, one O atom nearby moves 1.8 Å, into the empty site, and then has 2 O at 1.35 to 1.38 Å. At a charge of +3, one O atom nearby moves 2.3 Å, into the empty site, and then has 1 O at 1.34 Å, while one other O atom moves 1.3 Å, and 4 atoms have between them formed 2 O–O bonds of 1.34 Å.", "Formation energy, not settled: 1.75 eV with the Fermi level in mid-gap (0.08 eV at the valence-band top and −3.38 eV at the conduction-band bottom), under the conditions of growth that favour the defect most, with a chemical potential, counted from the element at 0 K, of −3.65 eV for Ga, in equilibrium with O₂ gas at 1000 K and 1 bar, solid Bi₂O₃ from the Materials Project and solid Bi₂Ga₄O₉ from the Materials Project. Under the conditions that favour it least, it costs 1.56 eV more. Where the energy is below zero, the defect would form until it had moved the Fermi level. These energies put the crystal 3 meV per atom above its competing phases of other formulas, which is within the functional's error, so it is taken as level with them, which narrows the chemical potentials' range or fixes them.", "At a charge of 0 the defect can capture an electron from the conduction-band bottom, which frees 1.82 eV. Its luminescence isn't settled, since its levels aren't, so these numbers are only for information. The atoms then rearrange, by 15.6 amu^½ Å in mass-weighted distance, and give 1.22 eV to phonons, so the emission peaks at 0.60 eV. Of that relaxation, 0.22 eV is the correction for the cell's size, mostly for the ions' polarisation beyond it. The motion and its forces are only those within the cell. An atom moves by 1.5 Å or more, so that distance is too long if a like site lies nearer. By the forces that set off that motion, the phonons' mean energy is 61 meV, and so the Huang–Rhys factor is 20. That makes the band 0.65 eV wide at half its height in the cold, and 0.71 eV at 300 K. The two states' parabolas cross 0.07 eV up, which is the classical barrier to capture without light. Any error in HSE06's gap passes into these energies. This capture is at the level (0/−1), 1.60 eV above the valence-band top and 1.82 eV below the conduction-band bottom. That isn't among the levels above, since the state at a charge of −1 misses being stable by 0.39 eV where it comes nearest. In that state, one O atom nearby moves 3.1 Å, into the empty site, and then has 1 O at 1.53 Å, while one other O atom moves 1.5 Å away from the site.", "At a charge of +3 at least one starting structure didn't settle, or rearranged the whole cell, and is left out. At a charge of −1 or above, the vacancy's holes can bond the anions around it in many ways. So further starting structures brought those anions together, or moved one towards the empty site. The most promising new structures, if any, were also relaxed in r²SCAN, and count where it finds them clearly lower. A still lower one isn't ruled out.", "The remaining notes are on the crystal's structure and ground state.", "The ground state's band edges weren't searched for again with spin–orbit coupling, so its gap with that may be too wide.", "Without spin–orbit coupling, a wide gap in r²SCAN of an oxide of Bi is typically within about 10% of the measured edge of absorption."], "on_the_method": {"known_error": "This sort of defect wasn't checked systematically, but donors' levels deeper than 0.1 eV were 0.4 eV from measured ones on average, and anion vacancies' 0.6 eV; formation energies were 0.5 eV off for Schottky and Frenkel pairs, nearly all in halides, and a like calculation of neutral oxygen vacancies was 0.8 eV off."}}, "run_times": {"this_property": ["Our DFT code, r²SCAN single point (65 atoms, 12 k-points): 31 s on 16 vCPUs (AMD EPYC).", "Our DFT code, HSE06 single point with band energies (65 atoms, 6 k-points, bands at 1 k-point): 9.2 min on 32 vCPUs (AMD EPYC).", "Our DFT code, r²SCAN single point with band energies (65 atoms, 18 k-points, bands at 4 k-points): 32 s on 16 vCPUs (AMD EPYC).", "Our DFT code, r²SCAN DFPT Γ-point phonons, permittivity and Born charges with their ground state (65 atoms, 18 k-points, further k-points of its own for the field's response): 2.3 h on 16 vCPUs (AMD EPYC).", "pydefect, finite-size charge corrections, 73 runs: 2 to 19 s each on 4 vCPUs, summing to 4.3 min.", "Its runs, timed or not, include those on the perfect crystal, and any on an element, but not those behind its hull of competing phases."]}}